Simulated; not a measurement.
{"formula": "Co2ZrSn", "space_group": "Fm-3m", "property": "surface energy and work function", "of": {"face": "(1 1 1)", "terminations": ["Zr, with Co at 0.90 Å beneath it as cut", "Co, with Sn at 0.90 Å beneath it as cut"]}, "method": {"name": "r²SCAN on a slab", "program": "dft", "known_error": "In our r²SCAN tests on four faces of Fe and Ni, work functions were 0.25 to 1.0 eV too low, and Fe's mean surface energy matched measurement; other magnets' are untested."}, "notes": ["The slab was started in the crystal's magnetic order, and no other was tried at the face.", "The surface stress is rough: in our test on one face of a metal, it went from 0.8 to 1.9 N/m with the mesh and the thickness.", "The moments are sizes, for each element's outermost atoms, however deep those lie. Each is within a sphere whose radius is about 0.4 of its atom's shortest bond, so a change in that bond at the face changes the value by that alone.", "The cut breaks 23.6 Co–Zr (2.71 Å), 17.7 Co–Co (3.13 Å), 17.7 Zr–Sn (3.13 Å) and 11.8 Co–Sn (2.71 Å) bonds per nm², for the two new faces together.", "The slab's two sides differ, so its energy and stress are their means, and any pair of numbers is in the order of the terminations.", "The slab is bare and stoichiometric. A learned potential (PET-OMat) chose its cut and starting positions, from which r²SCAN relaxed it, with its middle held. A reconstruction may have been missed, and no other thickness was tried.", "The values leave out spin–orbit coupling.", "The remaining notes are on the crystal's structure and ground state.", "r²SCAN can give a metal moments that are too large, or that the real one lacks, and can choose the wrong order."], "caution": "Some of these results are doubtful; see the notes after them.", "structure": {"cell": {"a": 6.261}, "sites": [["Co", "8c", 0.25, 0.25, 0.25], ["Zr", "4a", 0, 0, 0], ["Sn", "4b", 0.5, 0.5, 0.5]], "relaxed_in": "r²SCAN", "starting_structure": "a measured one from the Crystallography Open Database", "slab": {"atoms": 12, "thickness_A": 10.8, "surface_cell": {"a": 4.43, "b": 4.43, "gamma": 120.0}}}, "values": {"mean_surface_energy_J_per_m2": 2.2, "work_function_eV": [2.84, 3.51], "mean_tensile_surface_stress_averaged_over_directions_N_per_m": 1.3, "outer_atoms_move_out_from_slab_middle_A": [{"Zr": -0.1}, {"Co": -0.22}], "moment_within_spheres_of_topmost_atoms_μB": [{"Co": 1.38}, {"Co": 1.86}], "their_moment_within_spheres_in_the_crystal_μB": [{"Co": 1.25}, {"Co": 1.25}]}, "ground_state": {"method": "r²SCAN", "program": "dft", "energy_above_hull_meV_per_atom": 0, "magnetic_order": "ferromagnetic"}, "notes_on_the_results": {"notes": ["The final run leaves forces of up to 0.57 eV/Å, so the slab isn't fully relaxed.", "The final run lies 0.09 J/m² below the end of the relaxation, so it may be in another state of its spins or orbitals, in which the atoms weren't relaxed.", "Another cut of this face gives 2.21 J/m², as the mean of its two sides.", "Another cut of this face gives 2.46 J/m²."]}, "run_times": {"this_property": ["The learned potential PET-OMat, first guess at the structure, which DFT may not use (4 atoms): 7 s on 4 vCPUs (Intel Xeon).", "The learned potential PET-OMat, screening and relaxations of candidate slabs, 3 runs (at most 96 atoms): from 17 s (1 face) to 76 s (8 faces) on 16 vCPUs, summing to 2.0 min.", "r²SCAN relaxation in a fixed cell, 6 runs (spin-polarised, cell with vacuum): from 27 s (16 atoms, 81 k-points, 5 steps) to 2.9 min (24 atoms, 45 k-points, 6 steps) on 16 vCPUs (AMD EPYC), summing to 8.8 min.", "r²SCAN single point, 8 runs (spin-polarised): from 22 s (12 atoms, 169 k-points, cell with vacuum) to 4.2 min (24 atoms, 104 k-points, cell with vacuum) on 16 vCPUs (AMD EPYC), summing to 11 min.", "r²SCAN single point, 3 runs (4 atoms, spin-polarised): from 54 s (3,042 k-points) to 2.4 min (3,510 k-points) on 4 vCPUs (AMD EPYC), summing to 4.3 min.", "Together these used 6.1 vCPU-hours.", "These runs were for 6 cuts of its faces together."]}}